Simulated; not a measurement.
{"formula": "Pd13As2", "space_group": "P-1", "property": "Bader charges", "method": {"name": "r²SCAN, with Bader's analysis of the density", "program": "our DFT code", "known_error": "In our tests on over 100 crystals, our DFT code's and VASP's mean charges of an element differed by 0.01 e in the median, and by about 0.3 e at most, in perchlorates, where our DFT code's match a calculation with all the electrons."}, "notes": ["A Bader charge is not an oxidation state: in a salt it's usually smaller, and in an alloy it also counts how the atoms share the space.", "Our own script averages the atoms' charges, and gives any maximum of the density on a bond between two like atoms of a non-metal or metalloid to those atoms.", "Electrons between the atoms, as in an electride, count as an atom's unless the density has a maximum there."], "values": {"mean_charges_e": {"Pd": -0.05, "As": 0.33}, "mean_basin_volumes_Å3": {"Pd": 15.4, "As": 13.4}}, "structure": {"cell": {"a": 5.05, "b": 6.537, "c": 7.532, "alpha": 68.83, "beta": 80.22, "gamma": 81.48}, "sites": [["Pd", "1a", 0, 0, 0], ["Pd", "2i", 0.0463, 0.4299, 0.7046], ["Pd", "2i", 0.2333, 0.18, 0.2107], ["Pd", "2i", 0.2498, 0.5957, 0.9455], ["Pd", "2i", 0.2577, 0.0008, 0.6411], ["Pd", "2i", 0.4512, 0.3819, 0.3949], ["Pd", "2i", 0.4879, 0.7987, 0.1397], ["As", "2i", 0.1799, 0.7869, 0.4247]], "relaxed_in": "r²SCAN", "starting_structure": "a calculated one from the Alexandria database"}, "ground_state": {"method": "r²SCAN", "program": "our DFT code", "energy_above_hull_meV_per_atom": 40, "magnetic_order": "none"}, "run_times": {"this_property": ["Our DFT code, r²SCAN single point with Bader charges (15 atoms, 420 k-points): 74 s on 16 vCPUs (Intel Xeon)."]}}